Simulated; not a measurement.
{"formula": "Sb4Se3S3", "space_group": "Pmc2_1", "property": "surface energy and band edges", "of": {"face": "(0 1 0)", "termination": "S, with Sb at 1.27 Å, S at 2.79 Å, Se at 3.52 Å and Sb at 4.52 Å beneath it as cut"}, "method": {"name": "r²SCAN+rVV10 on a slab, with HSE06 for the band edges that are marked so", "program": "dft", "known_error": "In our tests on ten faces, ionisation energies were on average 0.4 eV off in HSE06 and 0.8 in r²SCAN, and up to 1.1 and 1.7 too low (MgO), and seven faces' affinities 0.3 and 0.4 eV off on average, and up to 0.9 and 1.2; the surface energy is untested."}, "notes": ["The band edges are the crystal's own, and leave out the face's states in the gap.", "Layers, chains or molecules can stay where the learned potential left them, with forces under the limit, so the outer atoms' moves are unsure.", "The cut isn't flat, but goes round some atoms.", "The cut breaks only long contacts, 8.8 Sb–S (3.09 to 3.12 Å) per nm², for the two new faces together.", "The slab is bare and stoichiometric. A learned potential (PET-OMat) chose its cut and starting positions, from which r²SCAN+rVV10 relaxed it, with its middle held. A reconstruction may have been missed.", "The values leave out spin–orbit coupling.", "The remaining notes are on the crystal's structure and ground state.", "Without spin–orbit coupling, a narrow gap in r²SCAN+rVV10 of a compound of Sb, Te, Hg or Tl can be too wide as well as too narrow."], "caution": "Some of these results are doubtful; see the notes after them.", "values": {"surface_energy_J_per_m2": 0.41, "ionisation_energy_eV": 6.14, "electron_affinity_eV": 4.98, "ionisation_energy_hse06_eV": 6.37, "electron_affinity_hse06_eV": 4.88, "gap_at_face_eV": 1.03, "filled_surface_states_above_valence_top_eV": 0.12, "tensile_surface_stress_averaged_over_directions_N_per_m": 0.5, "outer_atoms_move_out_from_slab_middle_A": {"S": 0.07}}, "structure": {"cell": {"a": 3.913, "b": 11.407, "c": 11.611}, "sites": [["Sb", "2a", 0, 0.0885, 0], ["Sb", "2a", 0, 0.2937, 0.3222], ["Sb", "2b", 0.5, 0.2098, 0.6225], ["Sb", "2b", 0.5, 0.4212, 0.9395], ["Se", "2a", 0, 0.049, 0.6869], ["Se", "2a", 0, 0.3815, 0.5285], ["Se", "2b", 0.5, 0.1233, 0.4152], ["S", "2a", 0, 0.3099, 0.8472], ["S", "2b", 0.5, 0.1968, 0.0932], ["S", "2b", 0.5, 0.4454, 0.2651]], "relaxed_in": "r²SCAN+rVV10", "starting_structure": "a calculated one from the Materials Project", "slab": {"atoms": 40, "thickness_A": 22.8, "surface_cell": {"a": 3.91, "b": 11.61, "gamma": 90.0}}}, "ground_state": {"method": "r²SCAN+rVV10", "program": "dft", "energy_above_hull_meV_per_atom": 7, "magnetic_order": "none"}, "notes_on_the_results": {"notes": ["The surface stress isn't converged with thickness: a thinner slab gives 0.8 N/m.", "Another cut of this face gives 0.4 J/m²."]}, "run_times": {"this_property": ["The learned potential PET-OMat, first guess at the structure, which DFT may not use (20 atoms): 10 s on 4 vCPUs (Intel Xeon).", "The learned potential PET-OMat, screening and relaxations of candidate slabs, 3 runs (at most 128 atoms): from 49 s (1 face) to 5.0 min (14 faces) on 16 vCPUs, summing to 7.5 min.", "r²SCAN+rVV10 single point, 10 runs: from 18 s (20 atoms, 72 k-points) to 88 s (60 atoms, 16 k-points, cell with vacuum) on 16 vCPUs (AMD EPYC), summing to 6.8 min.", "r²SCAN+rVV10 single point, 8 runs (20 atoms): from 28 s (8 k-points, cell with vacuum) to 67 s (12 k-points, cell with vacuum) on 4 vCPUs, summing to 5.5 min.", "r²SCAN+rVV10 single point (20 atoms, 36 k-points): 3 s on one H100 GPU.", "r²SCAN+rVV10 relaxation in a fixed cell, 2 runs (20 atoms, 10 k-points, cell with vacuum): 93 s (6 steps) and 13 min (11 steps) on 4 vCPUs.", "r²SCAN+rVV10 relaxation in a fixed cell, 6 runs (cell with vacuum): from 31 s (20 atoms, 10 k-points, 6 steps) to 2.0 min (60 atoms, 12 k-points, 6 steps) on 16 vCPUs (AMD EPYC), summing to 6.9 min.", "r²SCAN+rVV10 single point with band energies, 4 runs (bands at 21 k-points, cell with vacuum): from 82 s (40 atoms, 12 k-points) to 2.9 min (60 atoms, 16 k-points) on 16 vCPUs (AMD EPYC), summing to 7.3 min.", "r²SCAN+rVV10 single point with band energies, 2 runs (20 atoms, bands at 1 k-point): 19 s (12 k-points) and 27 s (32 k-points) on 4 vCPUs (AMD EPYC).", "HSE06 single point with band energies (20 atoms, 32 k-points, bands at 2 k-points): 66 s on 32 vCPUs (Intel Xeon).", "HSE06 single point, 4 runs (cell with vacuum): from 6.2 min (20 atoms, 10 k-points) to 17 min (40 atoms, 5 k-points) on 16 vCPUs (AMD EPYC), summing to 42 min.", "Together these used 21 vCPU-hours and 3 s of an H100.", "These runs were for 4 cuts of its faces together."]}}